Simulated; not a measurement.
{"material": "amorphous Sn₆₆Zn₃₄ oxide", "nominal_atomic_percent": {"O": 62.41, "Sn": 24.81, "Zn": 12.78}, "how_its_cells_were_made": "The learned potential PET-MAD-S 1.6 cooled 6 melts of about 101 atoms (starting temperature 3400 to 3700 K) at 74 to 82 K/ps, with its pressure corrected to DFT's, to 45% of their starting temperature, and then to 300 K in a few ps. VASP, in r²SCAN+rVV10 without spin, then relaxed each glass's atoms and volume at 0 K. Springs kept the hot anions from pairing. So fast a quench leaves more disorder than a real glass has, and the composition may really crystallise or unmix.", "cell": "Number 6 of 6. One cell's values scatter about the glass's.", "atoms_in_the_cell": {"O": 62, "Sn": 25, "Zn": 12}, "structure": {"method": "A learned potential's quench, last relaxed in r²SCAN+rVV10 by our DFT code.", "cubic_cell_side_angstrom": 10.78, "positions_angstrom": {"O": [[3.55, 1.26, 1.18], [0.25, 6.39, 9.41], [0.05, 9.3, 1.95], [0.05, 8.58, 7.52], [8.46, 6.73, 8.26], [3.76, 10.7, 9.21], [0.87, 1.56, 9.23], [0.99, 0.67, 1.05], [5.92, 1.38, 2.27], [5.44, 3.79, 0.79], [2.51, 7.08, 10.26], [6.39, 3.96, 6.32], [0.05, 10.26, 4.75], [3.46, 8.99, 1.41], [1.23, 9.38, 9.73], [0.31, 3.58, 6.88], [2.2, 0.53, 3.77], [3.53, 2.51, 9.62], [6.42, 1.15, 7.23], [8.15, 3.32, 4.29], [5.98, 4.99, 3.29], [3.31, 3.35, 3.06], [8.38, 3.03, 1.61], [8.25, 6.36, 3.57], [0.48, 4.79, 4.12], [1.15, 6.32, 7.01], [3.66, 0.13, 6.45], [3.29, 8.15, 7.53], [8.58, 8.55, 5.72], [6.41, 4.51, 9.23], [0.97, 3.62, 1.01], [1.38, 4.13, 9.22], [9.28, 4.34, 9.98], [2.65, 8.43, 4.77], [5.14, 6.62, 1.33], [0.08, 7.3, 4.72], [9.03, 0.37, 2.46], [3.75, 5.3, 8.3], [5.79, 9.29, 6.53], [1.24, 0.17, 7.19], [3.08, 6.43, 3.09], [5.42, 7.65, 9.26], [4.61, 10.28, 3.89], [6.23, 6.47, 6.19], [6.56, 9.93, 9.27], [5.0, 2.03, 4.78], [3.03, 2.81, 6.89], [6.78, 1.91, 10.23], [9.05, 8.36, 10.24], [0.07, 2.27, 3.58], [8.64, 2.44, 8.34], [10.6, 6.23, 1.24], [7.4, 0.34, 4.62], [9.26, 0.18, 10.18], [3.29, 5.23, 5.71], [5.79, 7.79, 3.71], [7.69, 5.85, 0.63], [9.37, 1.72, 5.9], [8.99, 5.19, 5.99], [7.48, 8.76, 1.71], [8.96, 10.5, 7.65], [3.2, 4.81, 0.52]], "Sn": [[10.4, 3.2, 8.75], [9.3, 6.38, 10.32], [0.28, 0.4, 2.91], [4.51, 4.32, 9.82], [7.7, 1.8, 2.98], [9.88, 7.08, 6.45], [1.36, 5.49, 0.12], [4.29, 4.97, 2.27], [6.91, 6.93, 2.2], [1.59, 7.7, 8.56], [7.44, 3.79, 0.1], [4.82, 9.32, 8.29], [7.22, 5.1, 4.84], [3.95, 8.37, 3.23], [2.01, 2.14, 0.2], [10.66, 10.36, 8.71], [5.56, 0.27, 5.59], [4.03, 1.35, 3.13], [9.07, 9.66, 1.01], [2.1, 4.56, 7.28], [9.06, 10.51, 5.63], [10.09, 3.43, 5.07], [7.63, 0.75, 8.87], [2.84, 1.21, 8.01], [2.01, 10.16, 5.46]], "Zn": [[10.21, 6.35, 3.17], [5.24, 1.49, 0.39], [6.77, 8.13, 5.32], [4.49, 3.62, 5.72], [4.24, 7.71, 0.06], [7.05, 5.45, 7.71], [7.64, 2.51, 6.53], [4.35, 6.57, 6.81], [1.71, 9.5, 0.82], [1.38, 3.58, 2.93], [1.86, 6.43, 4.72], [7.37, 8.18, 9.17]]}}, "density": {"method": "The volume that VASP's r²SCAN+rVV10 gave after the learned potential's quench.", "known_error": "It was 4% from the measured density (root mean square) in 45 oxide glasses and dense films.", "g_per_cm3": 6.29}, "thermal_conductivity": {"method": "Calculated by the harmonic theory of Allen and Feldman, in r²SCAN+rVV10 without spin, by our plane-wave PAW DFT code. That relaxed the cell's atoms again at its volume, to 0.003 eV/Å, and found its force constants by perturbation theory, at 500 eV and Γ. They were interpolated to 4×4×4 wavevectors, with the long-ranged forces of the Born charges. A mode's diffusivity sums its couplings to the others by the heat flux, and we gave that sum's delta function a Gaussian's standard deviation of 1 meV, which is four spacings of the lower half of the modes. The modes have Bose–Einstein statistics, and the structure is frozen at every temperature. Anharmonicity, the long free paths of sound waves, any electrons' heat and a film's interfaces are left out.", "known_error": "It usually reads low, and it failed its check on films. For about 55 bulk oxide glasses at room temperature, it gave a median 0.8 of the measured value, and 0.65 to 1.1 for eight in ten. About a quarter of those were measured as diffusivities, which we multiplied by our own heat capacities. For 19 oxide and nitride films the median was 0.8 too, but that range was 0.5 to 1.6, and it predicted the changes between one laboratory's films no better than assuming none. In–Zn and In–Ga–Zn oxides read 0.45 to 0.75, and no oxide of Hf or Zr could be checked. Other temperatures are nearly unchecked, and the cold values can be much lower still, as Si₃N₄'s was at 100 K.", "at_300_k_w_per_m_k": 0.807, "along_x_y_and_z_at_300_k_w_per_m_k": [0.875, 0.775, 0.772], "by_temperature_w_per_m_k": {"100 K": 0.447, "150 K": 0.592, "200 K": 0.691, "250 K": 0.759, "300 K": 0.807, "400 K": 0.866, "500 K": 0.898, "600 K": 0.917}}, "dielectric_response": {"method": "Perturbation theory in r²SCAN+rVV10 by our DFT code, on a shifted 2×2×2 mesh, with the ions' part from the harmonic modes at Γ. One soft mode can dominate that part in a cell.", "known_error": "These weren't themselves checked against measurements. In 356 oxide cells both constants were a median 2% above those of a method in VASP, whose static constant erred by about 25% against measured oxides. That one was 1.6 to 1.8 times too high for five of nine films with much La or Zr, and only 0.4 to 0.6 of the four highest measured constants, those of Nb₂O₅, SrTa₂O₆, LaLuO₃ and a bismuth borate.", "electronic_dielectric_constant": 4.26, "static_dielectric_constant": 13.4, "mean_born_charges_e": {"O": -2.06, "Sn": 4.05, "Zn": 2.18}}, "run_times": ["r²SCAN+rVV10 relaxation, perturbation theory with a field and Allen–Feldman sums in our DFT code (99 atoms): 705 s on 16 vCPUs (AMD EPYC)."]}